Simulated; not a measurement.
{"formula": "V3CrMn", "space_group": "Cmcm", "property": "relaxed structure and formation energy", "method": {"name": "r²SCAN", "program": "dft", "known_error": "On magnetic metals in our tests, it missed measured formation enthalpies by 0.08 eV per atom and volumes by 2% on average. Its competing phases and elements may have used any of our builds. Put on one zero, their energies agreed within 0.13 meV per atom in nine of ten, but about one magnetic run in fifty ended in another state."}, "notes": ["A learned potential took the relaxation's first steps, and DFT finished it. No distortion of lower symmetry was looked for, except any that an order of spins or orbitals brings, so the crystal may be unstable against one.", "The hull is built from a list of measured and predicted phases of these elements, in the same method. Most of those were relaxed by a learned potential and then loosely by DFT, which in a few left the potential's cell as it was.", "In our tests the cohesive energies of 22 transition metals missed by 0.4 eV per atom on average, and a compound carries its elements' errors in proportion.", "The states at the Fermi level are averaged over about 0.1 eV.", "A label such as V1 counts that element's sites, in the structure's order.", "The formation energy is relative to bcc V, antiferromagnetic bcc Cr and antiferromagnetic δ-Mn (lower in r²SCAN than its usual form).", "Our list of phases has no other structure of this formula, so none was compared.", "r²SCAN puts the magnetic metals Cr, Fe and Co too low in energy beside many of their compounds, so one that has been made can seem unstable, most of all where that element is among its competing phases. In our tests, the formation energies of CoSb, Co₂P, Zr₂Co, HfCo₂, FeGe, FeSi and Cr₃Si lay about 0.1 to 0.2 eV per atom above measured ones, but those of Pt's alloys with Cr or Fe (CrPt₃, FePt, FePt₃ and Fe₃Pt) lay about as far below.", "r²SCAN can give a metal moments that are too large, or that the real one lacks, and can choose the wrong order."], "values": {"formation_energy_eV_per_atom": -0.085, "energy_above_hull_meV_per_atom": 12, "cohesive_energy_eV_per_atom": 4.23, "band_gap_eV": 0.0, "states_at_fermi_level_per_eV_per_atom": 0.61, "unenhanced_sommerfeld_coefficient_mJ_per_K2_per_mol_of_atoms": 1.44, "density_g_per_cm3": 6.89, "volume_Å3_per_atom": 12.51, "magnetic_order": "ferrimagnetic", "kind_of_order_is_decided_in_this_method": true, "net_moment_μB_per_formula_unit": 0.2, "dimensions_of_bonding": 3, "is_polar": false, "nearest_neighbours_Å": {"V–Cr": 2.51, "V–Mn": 2.52}, "neighbours": {"V1": "2 Cr at 2.51 Å, 3 Mn (2 at 2.52 and 1 at 3.00 Å) and 9 V (4 at 2.58 and 5 at 2.91 Å)", "V2": "4 Mn (2 at 2.52 and 2 at 2.53 Å), 4 Cr at 2.53 Å and 6 V at 2.91 Å", "V3": "3 Cr (2 at 2.51 and 1 at 2.98 Å), 2 Mn at 2.52 Å and 9 V (4 at 2.58 and 5 at 2.91 Å)", "Cr": "9 V (4 at 2.51, 4 at 2.53 and 1 at 2.98 Å) and 5 Mn (4 at 2.91 and 1 at 2.93 Å)", "Mn": "9 V (6 at 2.52, 2 at 2.53 and 1 at 3.00 Å) and 5 Cr (4 at 2.91 and 1 at 2.93 Å)"}, "lowest_mixture_of_other_formulas": [{"formula": "V2CrMn", "space_group": "Fm-3m", "share_of_atoms": 0.8, "formation_energy_eV_per_atom": -0.12, "structure_is_from": "the Materials Project"}, {"formula": "V", "share_of_atoms": 0.2}], "energy_above_that_mixture_meV_per_atom": 12}, "structure": {"cell": {"a": 4.12, "b": 14.728, "c": 4.125}, "sites": [["V", "4c", 0, 0.0529, 0.25], ["V", "4c", 0, 0.2503, 0.25], ["V", "4c", 0, 0.4475, 0.25], ["Cr", "4c", 0, 0.6502, 0.25], ["Mn", "4c", 0, 0.849, 0.25]], "relaxed_in": "r²SCAN", "before_relaxation": {"source": "a calculated one from the Alexandria database", "space_group": "Cmcm", "cell": {"a": 4.118, "b": 14.604, "c": 4.105}, "sites": [["V", "4c", 0, 0.0545, 0.25], ["V", "4c", 0, 0.2503, 0.25], ["V", "4c", 0, 0.4459, 0.25], ["Cr", "4c", 0, 0.6504, 0.25], ["Mn", "4c", 0, 0.8499, 0.25]]}}, "notes_on_the_results": {"notes": ["The relaxed crystal is itself among the listed phases, one from Alexandria."]}, "run_times": {"relaxation_and_ground_state": ["The learned potential PET-OMat, first guess at the structure, which DFT may not use (10 atoms): 7 s on 4 vCPUs (AMD EPYC).", "r²SCAN single point, 3 runs (10 atoms, spin-polarised): from 37 s (72 k-points) to 4.5 min (280 k-points, light settings) on 4 vCPUs (AMD EPYC), summing to 5.9 min.", "r²SCAN single point (10 atoms, 280 k-points, spin-polarised, light settings): 2.2 min on 16 vCPUs (AMD EPYC).", "r²SCAN relaxation, 7 runs: from 11 s (10 atoms, 336 k-points, 7 steps) to 56 s (10 atoms, 336 k-points, spin-polarised, 8 steps) on 16 vCPUs (AMD EPYC), summing to 3.3 min.", "r²SCAN single point, 65 runs (10 atoms, light settings): from 13 s (280 k-points) to 55 s (224 k-points, spin-polarised) on 4 vCPUs (AMD EPYC), summing to 35 min.", "r²SCAN single point, 14 runs (spin-polarised): from 11 s (20 atoms, 140 k-points, light settings) to 41 s (20 atoms, 360 k-points) on 16 vCPUs (AMD EPYC), summing to 4.0 min.", "r²SCAN relaxation (10 atoms, 336 k-points, spin-polarised, 9 steps): 15 min on 16 vCPUs (AMD EPYC).", "r²SCAN single point with band energies (10 atoms, 720 k-points, bands at 302 k-points, spin-polarised): 91 s on 16 vCPUs (AMD EPYC).", "Together these used 9.6 vCPU-hours."]}}